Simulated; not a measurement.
{"formula": "Zr2Mn3Ge", "space_group": "P6_3/mmc", "property": "relaxed structure and formation energy", "method": {"name": "r²SCAN", "program": "dft", "known_error": "On magnetic metals in our tests, it missed measured formation enthalpies by 0.08 eV per atom and volumes by 2% on average. Its competing phases and elements may have used any of our builds. Put on one zero, their energies agreed within 0.13 meV per atom in nine of ten, but about one magnetic run in fifty ended in another state."}, "notes": ["A learned potential took the relaxation's first steps, and DFT finished it. No distortion of lower symmetry was looked for, except any that an order of spins or orbitals brings, so the crystal may be unstable against one.", "The hull is built from a list of measured and predicted phases of these elements, in the same method. Most of those were relaxed by a learned potential and then loosely by DFT, which in a few left the potential's cell as it was.", "In our tests the cohesive energies of 22 transition metals missed by 0.4 eV per atom on average, and a compound carries its elements' errors in proportion.", "The states at the Fermi level are averaged over about 0.1 eV.", "The formation energy is relative to ω-Zr (lower in r²SCAN than its usual form), antiferromagnetic δ-Mn (lower in r²SCAN than its usual form) and diamond Ge.", "Our list of phases has no other structure of this formula, so none was compared.", "r²SCAN can give a metal moments that are too large, or that the real one lacks, and can choose the wrong order.", "r²SCAN's large moments on Mn made several metals' volumes over 5% too large in our tests."], "caution": "Some of these results are doubtful; see the notes after them.", "values": {"formation_energy_eV_per_atom": -0.378, "energy_above_hull_meV_per_atom": 63, "cohesive_energy_eV_per_atom": 4.54, "band_gap_eV": 0.0, "states_at_fermi_level_per_eV_per_atom": 0.55, "unenhanced_sommerfeld_coefficient_mJ_per_K2_per_mol_of_atoms": 1.31, "density_g_per_cm3": 6.92, "volume_Å3_per_atom": 16.8, "magnetic_order": "antiferromagnetic", "kind_of_order_is_decided_in_this_method": true, "net_moment_μB_per_formula_unit": 0.0, "dimensions_of_bonding": 3, "is_polar": false, "nearest_neighbours_Å": {"Mn–Mn": 2.58, "Mn–Ge": 2.6, "Zr–Mn": 2.94}, "neighbours": {"Zr": "9 Mn (3 at 2.94 and 6 at 3.10 Å), 3 Ge at 3.09 Å and 4 Zr (3 at 3.19 and 1 at 3.24 Å)", "Mn": "4 Mn (2 at 2.58 and 2 at 2.71 Å), 2 Ge at 2.60 Å and 6 Zr (2 at 2.94 and 4 at 3.10 Å) [icosahedron]", "Ge": "6 Mn at 2.60 Å and 6 Zr at 3.09 Å [icosahedron]"}, "lowest_mixture_of_other_formulas": [{"formula": "ZrMn2", "space_group": "P6_3/mmc", "share_of_atoms": 0.5, "formation_energy_eV_per_atom": -0.171, "structure_is_from": "the Materials Project"}, {"formula": "ZrMnGe", "space_group": "P-62m", "share_of_atoms": 0.5, "formation_energy_eV_per_atom": -0.711, "structure_is_by_analogy": true}], "energy_above_that_mixture_meV_per_atom": 63}, "structure": {"cell": {"a": 5.292, "c": 8.311}, "sites": [["Zr", "4f", "1/3", "2/3", 0.0552], ["Mn", "6h", 0.8291, 0.6582, 0.25], ["Ge", "2a", 0, 0, 0]], "relaxed_in": "r²SCAN", "before_relaxation": {"source": "a guess, made by putting other elements into another crystal's structure, and relaxing or resizing it with learned potentials", "space_group": "P6_3/mmc", "cell": {"a": 5.304, "c": 8.358}, "sites": [["Zr", "4f", "1/3", "2/3", 0.0609], ["Mn", "6h", 0.8286, 0.6572, 0.25], ["Ge", "2a", 0, 0, 0]]}}, "notes_on_the_results": {"notes": ["The relaxed crystal is itself among the listed phases, one built by analogy with a form of Zr₂Fe₃Ge.", "In its magnetic order, a distortion strains the crystal by up to 0.4% and shifts atoms by up to 0.04 Å, which is averaged out in the structure that is given."]}, "run_times": {"relaxation_and_ground_state": ["The learned potential PET-OMat, first guess at the structure, which DFT may not use (12 atoms): 12 s on 4 vCPUs (AMD EPYC).", "r²SCAN single point, 2 runs (12 atoms, spin-polarised): 18 s (75 k-points) and 45 s (245 k-points, light settings) on 4 vCPUs (AMD EPYC).", "r²SCAN relaxation, 5 runs (spin-polarised): from 12 s (12 atoms, 245 k-points, 3 steps) to 37 s (24 atoms, 90 k-points, 7 steps) on 16 vCPUs (AMD EPYC), summing to 2.2 min.", "r²SCAN single point, 4 runs (12 atoms, spin-polarised, light settings): from 18 s to 29 s (both of those: 245 k-points) on 4 vCPUs (AMD EPYC), summing to 89 s.", "r²SCAN single point, 14 runs (spin-polarised): from 10 s (12 atoms, 245 k-points, light settings) to 45 s (24 atoms, 224 k-points) on 16 vCPUs (AMD EPYC), summing to 4.1 min.", "r²SCAN single point with band energies (24 atoms, 224 k-points, bands at 135 k-points, spin-polarised): 91 s on 16 vCPUs (AMD EPYC).", "Together these used 2.3 vCPU-hours."]}}